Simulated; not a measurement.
{"subject": "A step of wet etching: the Hf–O bond of Hf(OH)₃–OHf(OH)₃, attacked in water by water, with no further water molecules", "context": "The cluster is a free molecule that stands for one site of HfO₂, with no lattice to hold it. A metal starts with at most four neighbours here, fewer than it has in many solids, and so may react far more easily than its film. Its levels include its uptake of water, which is taken to be fast, so they aren't like for like with a nonmetal's. It can take up only the case's own few waters, which it shares with any second metal, so it may still have too few. The etchant is met in rinses and every aqueous bath. Clusters and etchants are crossed systematically, so this needn't be a workable etch, and one step's rate isn't a film's etch rate.", "cluster_smiles": "[OH][Hf]([OH])([OH])[O:2][Hf:1]([OH])([OH])[OH]", "etchant_smiles": "[OH2:3]", "numbered_atoms": "1 is the centre, 2 leaves it, and 3 or an atom like it attacks. Protons on N, O, S and halogens are free to move, so the names are of the starting forms.", "total_charge": 0, "method": {"search": "A learned potential (OrbMol-v2), with a correction for the solvent that we fitted to DFT, searched at random for the complexes, intermediates and saddles, with protons passing directly or by way of the other molecules. It kept only paths on which the named etchant breaks the named bond, though a water may bind the centre too, and which leave the cluster's other bonds whole. So an attack by another of the molecules, on another bond or on a capping group may be faster. It also left out structures with a further bridge to a metal, which can be much lower. Most of that search ran on a quicker network that we taught to copy the potential, which then refined the lowest. A second search tried more of the waters on each metal, and other ways of sharing them and their protons, at the minima and saddles of the likelier paths, and a third did so again at those that then seemed to decide the barrier. DFT converged those that seemed clearly lower, and ωB97M-V chose among them. B3LYP-D4 binds each of a metal's ligands about 10 kJ/mol more weakly than ωB97M-V. That, and its liking for H₃O⁺, were then allowed for in choosing those forms, the paths and the side wells. All structures are closed shells, so no path by way of radicals, or of the solid's own electrons and holes, was searched.", "structures_and_vibrations": "B3LYP-D4 in PySCF, in a C-PCM continuum of water with SMD's radii (but at least 2 Å for metals), then converged the lowest candidates, followed each saddle downhill to both its ends by relaxations in short steps, and gave the vibrations, by differences of its forces. Its basis is def2-SVP on H to F, and def2-TZVP on heavier atoms without the main groups' f functions, with diffuse functions on N, chalcogens and halogens. Every structure, vibration and energy here is from DFT or beyond. ", "energies": "Final energies are single points by PySCF, in the def2-TZVPD basis with density fitting, in SMD's continuum of water at 25 °C, with SMD18's radii for Br and I and at least 2 Å for each metal. Elements past Kr have def2's scalar-relativistic core potentials, and there is no other relativity, no spin–orbit coupling and no counterpoise correction. The second continuum is C-PCM, with 1.2 times the van der Waals radii (1.32 Å for H, and at least 2.4 Å for metals) and no surface tensions. The values in a vacuum are on the same structures. There most ions with two or more negative charges don't bind their last electrons, which only the basis holds in. CCSD(T) is a composite estimate of its basis limit in a vacuum, with ωB97M-V's solvation energy added: Hartree–Fock in quadruple zeta, MP2's correlation extrapolated from triple and quadruple zeta (both by PySCF), and Psi4's DLPNO-CCSD(T) less its local MP2 in triple zeta, with its normal cut-offs, but for a tight one on pairs and looser ones on triples. The bases are jun-cc-pV(n+d)Z for H, B to F and Al to Cl, cc-pwCVnZ for the d block, and aug-cc-pwCVnZ less its highest diffuse shell for the heavier p block, with core potentials from Cu on. The d block's outer cores and the heavier p block's d shells are correlated, and other cores are frozen. On 14 small reactions of ours, the local approximation was 0.014 eV (0.6% of their mean size) from canonical CCSD(T) on average, and at most 0.04 eV (3%), and bound every complex a little too weakly.", "charges_and_bond_orders": "Charges, Wiberg's bond orders (both in intrinsic atomic orbitals) and frontier levels are ωB97M-V's in SMD. Atoms are numbered by their lines in that point's own structure, and angles are in degrees.", "free_energies": "A free energy adds to each method's energy the zero-point and thermal terms of a rigid rotor and harmonic oscillator, with Grimme's free-rotor entropy for soft modes, at 1 mol/L. Each state is the lowest arrangement that was found for it, with no symmetry number or entropy of conformers, so values are for one bond. Changes of conformer and of hydrogen bonds, the moves of protons away from an intermediate's centre or within the reactants' and products' complexes, and a metal's uptake of water are all taken to be fast.", "barriers_and_rates": "The barrier is the largest rise in free energy along the path, from the separate reactants, their complex, or any intermediate that is reached before that rise's top. B3LYP-D4, with estimated thermal terms, judges which minima off the path are so reached. But where such a minimum seemed deep enough to raise the barrier, and its way in lay within about 30 kJ/mol of that top, ωB97M-V at 25 °C settles it for all methods. Every method's barrier is along the path that is lowest by ωB97M-V, which needn't be its own lowest. Rates are Eyring's, with no tunnelling or recrossing. The continuum is that of pure water at 25 °C at every temperature, which is a rough stand-in for a hot or concentrated bath, and its own entropy is counted in the energy. Bringing molecules together costs a gas's entropy here, so a barrier from the separate reactants probably grows too fast with temperature, by roughly 15 kJ/mol in 100 K, and these rates give no reliable activation energy."}, "known_errors": "These calculations missed their check against measurements, in every method. On 31 measured rates of molecules in water, ωB97M-V's barriers are 13 kJ/mol (17%) off on average, which is over a hundredfold in rate. It orders 49 of 53 clearly different pairs of molecules' rates rightly, but its differences are about as far off as the measured ones are large. Against 19 etch rates of Si, Ge and their compounds, each taken as one site's barrier, it's 27 kJ/mol (30%) off, and orders only 16 of 21 clear pairs rightly, so it doesn't predict selectivities. Its 22 activation energies are 30 kJ/mol (51%) too low on average. No molecule tested an oxidation, fluoride's attack on Si, or any bond of Si or Ge but Si–O, and nothing tested HfO₂, ZrO₂, a low-k film or any III–V compound but AlN. For metals, ωB97M-V's barriers are 15 kJ/mol (29%) too low on average for eight exchanges on dissolved Al and Ga. Against nine etch rates of metals' oxides they are 44 (54%) too low, and order only 8 of 14 clear pairs rightly. In our own tests, three new searches in place of the one, with an earlier and less thorough way of following them up, moved 102 barriers by 4 kJ/mol (6%) on average, 13 of them by over 10, and by at most 26. Converging and vibrating the structures again in a triple-zeta basis on every atom moved 21 smaller cases' barriers by 1.2 kJ/mol (1.4%) on average, and by at most 4. The forces leave out the grid's response. Adding it, on a finer grid, moved 34 structures' free energies by 0.3 kJ/mol on average (0.4% of a typical barrier), and by at most 3.", "separate_reactants": {"about": "The zero of every level is the cluster alone at 1 mol/L, and the etchant together with its waters at 55.3 mol/L, each in the continuum. Its metal has taken up no more water there, so the other levels include any that it then binds.", "cluster": {"centre": "Hf6", "centre's_charge": 1.86, "centre's_neighbours": [{"atoms": "Hf6–O5", "group": "O(Hf), which leaves", "length_ang": 1.968, "bond_order": 0.92, "charge": -0.86, "hydrogen_bonds_accepted": 0}, {"atoms": "Hf6–O7", "group": "OH", "length_ang": 1.984, "bond_order": 0.88, "charge": -0.87, "hydrogen_bonds_accepted": 0, "angle_from_the_leaving_atom": 113}, {"atoms": "Hf6–O8", "group": "OH", "length_ang": 2.009, "bond_order": 0.8, "charge": -0.87, "hydrogen_bonds_accepted": 1, "angle_from_the_leaving_atom": 103}, {"atoms": "Hf6–O9", "group": "OH", "length_ang": 1.998, "bond_order": 0.85, "charge": -0.88, "hydrogen_bonds_accepted": 0, "angle_from_the_leaving_atom": 109}], "highest_filled_eV": -10.87, "lowest_empty_eV": 0.514}, "etchant_with_its_waters": {"molecules": "H₂O", "highest_filled_eV": -11.678}}, "mechanism": "hydrolysis, in which the metal's uptake of water isn't counted as a step of its own", "lowest_path_found": [{"point": "the reactants' complex", "molecules": "Hf₂H₈O₈", "free_energy_at_25_C_kJ_per_mol": {"ωB97M-V": -18.7, "PBE0-D3(BJ)": -13.6, "r²SCAN-D4": -19.3, "LC-ωPBE-D3(BJ)": -15.6, "ωB97M-V in C-PCM": -35.1}, "energy_without_thermal_terms_by_ωB97M-V_kJ_per_mol": -56.5, "centre": "Hf6", "centre's_charge": 1.78, "centre's_neighbours": [{"atoms": "Hf6–O5", "group": "O(Hf), which leaves", "length_ang": 2.003, "bond_order": 0.82, "charge": -0.86, "hydrogen_bonds_accepted": 0}, {"atoms": "Hf6–O7", "group": "OH₂", "length_ang": 2.333, "bond_order": 0.3, "charge": -0.72, "hydrogen_bonds_accepted": 0, "angle_from_the_leaving_atom": 86}, {"atoms": "Hf6–O8", "group": "OH", "length_ang": 2.029, "bond_order": 0.77, "charge": -0.92, "hydrogen_bonds_accepted": 0, "angle_from_the_leaving_atom": 120}, {"atoms": "Hf6–O9", "group": "OH", "length_ang": 2.009, "bond_order": 0.85, "charge": -0.87, "hydrogen_bonds_accepted": 0, "angle_from_the_leaving_atom": 97}, {"atoms": "Hf6–O10", "group": "OH", "length_ang": 2.022, "bond_order": 0.79, "charge": -0.91, "hydrogen_bonds_accepted": 0, "angle_from_the_leaving_atom": 117}]}, {"point": "saddle 1", "what": "Between the two ends of its descents, Hf6–O5 breaks.", "unstable_mode_per_cm": "34i", "that_mode_mostly_changes": ["O5–Hf6"], "free_energy_at_25_C_kJ_per_mol": {"ωB97M-V": 34.0, "PBE0-D3(BJ)": 33.4, "r²SCAN-D4": 30.7, "LC-ωPBE-D3(BJ)": 35.2, "ωB97M-V in C-PCM": 38.9}, "energy_without_thermal_terms_by_ωB97M-V_kJ_per_mol": 1.8, "centre": "Hf6", "centre's_charge": 1.84, "centre's_neighbours": [{"atoms": "Hf6–O5", "group": "OH(Hf), which leaves", "length_ang": 3.352, "bond_order": 0.05, "charge": -0.84, "hydrogen_bonds_accepted": 0}, {"atoms": "Hf6–O7", "group": "OH", "length_ang": 1.979, "bond_order": 0.89, "charge": -0.89, "hydrogen_bonds_accepted": 0, "angle_from_the_leaving_atom": 75}, {"atoms": "Hf6–O8", "group": "OH", "length_ang": 1.981, "bond_order": 0.89, "charge": -0.89, "hydrogen_bonds_accepted": 0, "angle_from_the_leaving_atom": 78}, {"atoms": "Hf6–O9", "group": "OH", "length_ang": 2.012, "bond_order": 0.8, "charge": -0.9, "hydrogen_bonds_accepted": 0, "angle_from_the_leaving_atom": 67}, {"atoms": "Hf6–O10", "group": "OH", "length_ang": 1.995, "bond_order": 0.89, "charge": -0.86, "hydrogen_bonds_accepted": 0, "angle_from_the_leaving_atom": 171}]}, {"point": "the products' complex", "molecules": "2 HfH₄O₄", "free_energy_at_25_C_kJ_per_mol": {"ωB97M-V": 32.9, "PBE0-D3(BJ)": 28.3, "r²SCAN-D4": 27.8, "LC-ωPBE-D3(BJ)": 33.2, "ωB97M-V in C-PCM": 43.1}, "energy_without_thermal_terms_by_ωB97M-V_kJ_per_mol": -3.9, "centre": "Hf6", "centre's_charge": 1.87, "centre's_neighbours": [{"atoms": "Hf6–O5", "group": "OH(Hf), which leaves", "length_ang": 3.735, "bond_order": 0, "charge": -0.88, "hydrogen_bonds_accepted": 0}, {"atoms": "Hf6–O7", "group": "OH", "length_ang": 2.018, "bond_order": 0.77, "charge": -0.87, "hydrogen_bonds_accepted": 1}, {"atoms": "Hf6–O8", "group": "OH", "length_ang": 1.98, "bond_order": 0.89, "charge": -0.89, "hydrogen_bonds_accepted": 0}, {"atoms": "Hf6–O9", "group": "OH", "length_ang": 1.994, "bond_order": 0.89, "charge": -0.86, "hydrogen_bonds_accepted": 0}, {"atoms": "Hf6–O10", "group": "OH", "length_ang": 1.973, "bond_order": 0.91, "charge": -0.88, "hydrogen_bonds_accepted": 0}]}], "barrier": {"at_25_C_kJ_per_mol": {"ωB97M-V": 52.7, "PBE0-D3(BJ)": 46.9, "r²SCAN-D4": 50.0, "LC-ωPBE-D3(BJ)": 50.8, "ωB97M-V in C-PCM": 78.2}, "range_over_the_methods_kJ_per_mol": 31.3, "that_range_as_percent_of_ωB97M-V's_barrier": 59, "by_ωB97M-V_it_runs": "from the reactants' complex to saddle 1", "its_parts_by_ωB97M-V_kJ_per_mol": {"energy_in_a_vacuum": 88.0, "the_continuum": -29.7, "zero_point_energy": -5.1, "thermal_enthalpy": -1.4, "minus_T_times_entropy": 0.8}, "the_same_rise_by_the_structures'_B3LYP-D4_kJ_per_mol": 48.0}, "rates": [{"celsius": 25, "barrier_by_ωB97M-V_kJ_per_mol": 52.7, "log10_of_the_rate_per_second_in_pure_water": {"ωB97M-V": 3.6, "PBE0-D3(BJ)": 4.6, "r²SCAN-D4": 4.0, "LC-ωPBE-D3(BJ)": 3.9, "ωB97M-V in C-PCM": -0.9}}, {"celsius": 80, "barrier_by_ωB97M-V_kJ_per_mol": 53.1, "log10_of_the_rate_per_second_in_pure_water": {"ωB97M-V": 5.0, "PBE0-D3(BJ)": 5.9, "r²SCAN-D4": 5.4, "LC-ωPBE-D3(BJ)": 5.3, "ωB97M-V in C-PCM": 1.2}}, {"celsius": 160, "barrier_by_ωB97M-V_kJ_per_mol": 53.7, "log10_of_the_rate_per_second_in_pure_water": {"ωB97M-V": 6.5, "PBE0-D3(BJ)": 7.2, "r²SCAN-D4": 6.8, "LC-ωPBE-D3(BJ)": 6.7, "ωB97M-V in C-PCM": 3.3}}], "net_reaction": {"about": "That bond's reaction with the neutral reagent, between separate molecules in the continuum with no explicit water, each at 1 mol/L but for water, which is pure. Against eight measured equilibria, ωB97M-V's net reactions are 28 kJ/mol (109%) too favourable for the four in which HF replaces a borate's OH, and 6 (47%) off on average for the rest.", "smiles": "O + [OH][Hf]([OH])([OH])[O][Hf]([OH])([OH])[OH] >> [OH][Hf]([OH])([OH])[OH] + [OH][Hf]([OH])([OH])[OH]", "free_energy_at_25_C_kJ_per_mol": {"ωB97M-V": 4.7, "PBE0-D3(BJ)": 6.4, "r²SCAN-D4": 6.4, "LC-ωPBE-D3(BJ)": 4.1, "CCSD(T)": 12.6, "ωB97M-V in C-PCM": 1.8}, "energy_without_thermal_terms_by_ωB97M-V_kJ_per_mol": 36.6}, "starts_in_the_search": 11292, "series": ["M(OH)₃–OM(OH)₃, in which what changes is the element M", "Hf(OH)₃ bound to a metal through O, in which what changes is the group that leaves", "Hf(OH)₃–OHf(OH)₃ with each etchant"], "structures_ang": {"the separate cluster": ["O -1.800 1.002 2.934", "Hf -0.548 -0.175 1.911", "O -1.511 -1.560 0.855", "O 0.728 -0.978 3.224", "O 0.408 0.819 0.498", "Hf 0.603 0.547 -1.441", "O 2.437 0.015 -1.981", "O -0.698 -0.933 -1.832", "O 0.066 2.229 -2.377", "H -2.575 1.449 2.565", "H -1.360 -1.530 -0.115", "H 1.362 -1.684 3.034", "H 3.184 -0.222 -1.414", "H -0.691 -1.492 -2.621", "H 0.396 2.512 -3.241"], "the reactants' complex": ["O 0.547 -1.527 1.870", "Hf -1.338 -0.976 1.381", "O -2.423 -2.533 0.799", "O -2.201 -0.002 2.902", "O -0.998 0.304 -0.050", "Hf 0.421 1.029 -1.264", "O 1.935 -0.144 0.068", "O 1.609 2.546 -0.627", "O -0.797 2.123 -2.429", "O 1.083 -0.178 -2.746", "H 0.817 -2.423 2.117", "H -2.702 -2.769 -0.097", "H -2.806 -0.408 3.539", "H 1.525 -0.709 0.786", "H 1.467 3.446 -0.951", "H -0.553 2.672 -3.186", "H 1.782 -0.831 -2.599", "H 2.633 0.381 0.488"], "saddle 1": ["O -1.272 1.526 -1.482", "Hf -0.112 -0.040 -1.943", "O 0.346 -0.105 -3.863", "O -1.072 -1.690 -1.346", "O 1.502 0.166 -0.809", "Hf 0.003 0.172 2.189", "O -0.467 -1.582 1.401", "O -0.911 1.677 1.282", "O 1.991 0.456 2.295", "O -0.610 0.233 4.087", "H -1.379 2.318 -2.030", "H 1.213 -0.103 -4.293", "H -1.045 -2.541 -1.807", "H -0.705 -1.742 0.462", "H -1.061 1.738 0.312", "H 2.494 0.608 1.481", "H -0.971 -0.523 4.570", "H 2.055 -0.568 -0.505"], "the products' complex": ["O -0.964 1.575 -1.520", "Hf 0.805 0.654 -1.740", "O 1.943 1.341 -0.235", "O 1.625 0.984 -3.511", "O 0.533 -1.277 -1.489", "Hf -0.870 -0.595 1.905", "O -0.508 -2.289 0.869", "O -2.074 0.535 0.811", "O -1.790 -0.936 3.641", "O 0.884 0.287 2.096", "H -1.533 1.891 -2.236", "H 2.894 1.516 -0.289", "H 1.836 0.340 -4.202", "H -1.137 -3.020 0.793", "H -1.767 0.935 -0.036", "H -1.378 -0.910 4.517", "H 1.341 0.696 1.322", "H 0.160 -1.726 -0.694"]}, "run_times": ["search by a learned potential (OrbMol-v2) plus a model of solvation, 4 runs (15 to 18 atoms): 150 to 1,023 s each on 16 vCPUs (AMD EPYC, Intel Xeon).", "convergence of saddles, with the descents to their ends, by B3LYP-D4 in C-PCM water, in PySCF (18 atoms): 569 s on 8 vCPUs (AMD EPYC).", "relaxation of the lowest candidates by B3LYP-D4 in C-PCM water, in PySCF, 3 runs (15 to 18 atoms): 400 to 577 s each on 8 vCPUs (AMD EPYC, Intel Xeon).", "vibrations by B3LYP-D4 in C-PCM water, in PySCF, 4 runs (15 to 18 atoms): 311 to 575 s each on 16 vCPUs (AMD EPYC, Intel Xeon).", "def2-TZVPD single points in PySCF, in four functionals in SMD water, and in ωB97M-V also in C-PCM and a vacuum, 6 runs (3 to 18 atoms): 18 to 732 s each on 4 vCPUs (AMD EPYC, Intel Xeon).", "search by a learned potential (OrbMol-v2) plus a model of solvation, 2 runs (3 to 9 atoms): 10 to 290 s each on 4 vCPUs (AMD EPYC).", "relaxation of the lowest candidates by B3LYP-D4 in C-PCM water, in PySCF, 2 runs (3 to 9 atoms): 17 to 189 s each on 4 vCPUs (AMD EPYC).", "vibrations by B3LYP-D4 in C-PCM water, in PySCF, 2 runs (3 to 9 atoms): 7 to 174 s each on 4 vCPUs (AMD EPYC)."]}